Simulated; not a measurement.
{"material": "amorphous Ge₃₂Si₇Se₆₁", "family": "chalcogenide glasses", "design": {"Ge": 32, "As": 0, "Sb": 0, "Si": 7, "Ga": 0, "chalcogens": {"Se": 100}}, "nominal_atomic_percent": {"Ge": 32, "Si": 7, "Se": 61.0}, "method": "A learned potential (a NEP fitted to r²SCAN-D3) cooled 16 melts of about 400 atoms from 1400 K at 0.5 K/ps in LAMMPS. The melts were cooled under 0.1 GPa, which was then released. The densities and neighbours are the potential's, at 300 K, over the 16 that stayed amorphous. The mean coordination counts an atom's neighbours, which lie within 1.18 times the sum of the covalent radii. The neighbours are counted in the same way. The rest are means over small cells, which the potential quenched faster. r²SCAN-D3 in the DFT code relaxed the atoms without spin, in a cell whose volume the potential had set, and HSE06 was run on the result. A gap lies between a cell's highest filled and lowest empty levels at Γ. The gap without tail states leaves about four orbitals per hundred atoms out of each band. The formation energy is from the elements' crystals, with no correction. The quench is many orders of magnitude faster than any real melt's, and the glass has no hydrogen or pores, so a deposited film may be denser or lighter. This composition may crystallise or unmix when it is really melted. In tests r²SCAN-D3 lowered the potential's resting cells by 20 to 75 meV/atom, so the potential's structures are approximate.", "check_against_measurements": {"summary": "This method's density was compared with 44 bulk chalcogenide glasses. It was 5% low on average and 12% low at worst, and a change between any two was off by 4.4% (root mean square). Between like glasses of one series it did no better than keeping the volume of an atom constant. The error follows the composition, for a reason that is unchecked. Ge–As–Se glasses with at most 25% Ge and at least 60% Se were 6 to 10% too light and GeS₂ 12%, while selenides with 33 to 40% Ge were within 2%, glasses with Ga within about 3%, and tellurides 0 to 5% too light. The number density is the same quantity over the known mean mass, so it has the same errors. No deposited film was compared, and nor was any gap, formation energy or coordination number.", "properties": {"density": {"bar": "met", "least_change_taken_as_resolved": "13%"}, "number density": {"bar": "met", "least_change_taken_as_resolved": "13%"}}}, "density_g_per_cm3": {"mean": 4.135, "standard_error": 0.013}, "atoms_per_nm3": {"mean": 33.938, "standard_error": 0.11}, "mean_coordination": {"mean": 2.765, "standard_error": 0.004}, "formation_energy_ev_per_atom": {"mean": -0.226, "standard_error": 0.004}, "r2scan_gap_ev": {"mean": 0.975, "standard_error": 0.087}, "r2scan_gap_without_tail_states_ev": {"mean": 1.656, "standard_error": 0.054}, "hse06_gap_ev": {"mean": 1.409, "standard_error": 0.099}, "hse06_gap_without_tail_states_ev": {"mean": 2.151, "standard_error": 0.058}, "each_glass_density_g_per_cm3": [4.18, 4.223, 4.189, 4.148, 4.071, 4.221, 4.137, 4.087, 4.148, 4.047, 4.129, 4.106, 4.186, 4.093, 4.077, 4.125], "neighbours": {"Ge": {"Ge": {"number": 0.295, "distance_angstrom": 2.586}, "Si": {"number": 0.003, "distance_angstrom": 2.462}, "Se": {"number": 3.298, "distance_angstrom": 2.459}}, "Si": {"Ge": {"number": 0.016, "distance_angstrom": 2.462}, "Si": {"number": 0.004, "distance_angstrom": 2.475}, "Se": {"number": 3.98, "distance_angstrom": 2.294}}, "Se": {"Ge": {"number": 1.73, "distance_angstrom": 2.459}, "Si": {"number": 0.457, "distance_angstrom": 2.294}, "Se": {"number": 0.001, "distance_angstrom": 2.395}}}, "small_cells": {"asked": 6, "relaxed": 6, "with_hse06": 6, "whose_relaxation_ended_early": 0, "with_crystalline_order": 0}, "run_times": ["a learned potential's quench at 0.5 K/ps in LAMMPS, 4 melts to a run, 4 runs (400 atoms): 4,837 to 4,864 s each on 4 vCPUs (AMD EPYC).", "a learned potential's quench of 6 small cells in LAMMPS (82 atoms): 174 s on 4 vCPUs (AMD EPYC).", "r²SCAN-D3 relaxation, 6 runs (79 to 82 atoms): 107 to 469 s each on 16 vCPUs (AMD EPYC, Intel Xeon).", "r²SCAN-D3 single point, 6 runs (79 to 82 atoms): 13 to 22 s each on 16 vCPUs (AMD EPYC, Intel Xeon).", "HSE06 single point, 6 runs (79 to 82 atoms): 36 to 48 s each on 16 vCPUs (AMD EPYC, Intel Xeon)."]}